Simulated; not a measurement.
{"formula": "Sc2CrB6", "space_group": "Pbam", "property": "plasma frequency and Fermi velocity", "method": {"name": "r²SCAN", "program": "The DFT code and BoltzTraP2 26.3.1", "known_error": "In our tests on 28 metals, its plasma frequencies missed the measured ones by 13% in the median and were mostly too high, most of all in the magnets Fe and FeSn, at 1.7 and 2.6 times the measured."}, "notes": ["BoltzTraP2 interpolated the bands from 1708 irreducible k-points. The sums over the Fermi surface are at 300 K, without spin–orbit coupling. The plasma frequency is Drude's, unscreened. All electrons are taken to have one mean free path λ, which isn't calculated. Correlations that make electrons heavier are left out.", "These are the figures of the magnetic order that is given, and can change much with that order.", "The remaining notes are on the crystal's structure and ground state.", "r²SCAN puts the magnetic metals Cr, Fe and Co too low in energy beside many of their compounds, so one that has been made can seem unstable, most of all where that element is among its competing phases.", "r²SCAN can give a metal moments that are too large, or that the real one lacks, and can choose the wrong order."], "caution": "The crystal's structure or ground state is in some doubt; see the notes after the results.", "values": {"plasma_frequency_eV": 1.8, "rms_fermi_velocity_1e5_m_per_s": 2.47, "resistivity_times_mean_free_path_1e-16_ohm_m2": 40.5, "lowest_plasma_frequency_eV": 0.98, "highest_plasma_frequency_eV": 2.72, "resistivity_times_mean_free_path_along_best_axis_1e-16_ohm_m2": 18.6, "resistivity_times_mean_free_path_along_worst_axis_1e-16_ohm_m2": 114}, "structure": {"cell": {"a": 8.892, "b": 11.168, "c": 3.38}, "sites": [["Sc", "4g", 0.0572, 0.1299, 0], ["Sc", "4g", 0.1779, 0.4146, 0], ["Cr", "4g", 0.1405, 0.6804, 0], ["B", "4h", 0.0197, 0.2884, 0.5], ["B", "4h", 0.0533, 0.5653, 0.5], ["B", "4h", 0.0991, 0.9727, 0.5], ["B", "4h", 0.1306, 0.8172, 0.5], ["B", "4h", 0.2056, 0.237, 0.5], ["B", "4h", 0.2485, 0.0796, 0.5]], "relaxed_in": "r²SCAN", "starting_structure": "a measured one from the Crystallography Open Database"}, "ground_state": {"method": "r²SCAN", "program": "dft", "energy_above_hull_meV_per_atom": 1, "magnetic_order": "antiferromagnetic", "kind_of_order_is_decided_in_this_method": false}, "notes_on_the_results": {"notes": ["The plasma frequency is 2.72 eV along c, 1.14 along a and 0.98 along b, with a root mean square of 1.80. On their own k-mesh, these sums have 0.19 states per eV and atom at the Fermi level.", "The resistivity times λ is 18.6 × 10⁻¹⁶ Ω m² along c, 85.1 along a and 114 along b, with a harmonic mean of 40.5.", "The remaining notes are on the crystal's structure and ground state.", "The magnetic order is undecided, since the lowest states are too close to rank with confidence."]}, "run_times": {"this_property": ["r²SCAN single point with band energies, 21 runs (72 atoms, 144 k-points, spin-polarised): from 99 s (bands at 40 k-points) to 5.7 min (bands at 244 k-points) on 16 vCPUs, summing to 85 min.", "BoltzTraP2, band interpolation and Boltzmann transport, 5 runs (72 atoms, 28 bands): from 2 s (40 irreducible k-points) to 17 s (1,708 irreducible k-points) on 4 vCPUs (AMD EPYC), summing to 29 s.", "Together these used 23 vCPU-hours."]}}